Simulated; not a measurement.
{"formula": "C16H18Cu3N2O18P4", "space_group": "P-1", "property": "electric field gradients and quadrupole couplings", "method": {"name": "r²SCAN+rVV10", "program": "dft", "known_error": "In our tests on 74 crystals, none a known magnet or with a U, 83 quadrupole couplings lay typically 10% from the measured ones, but small ones can be far off, and in four salts with nearly degenerate d orbitals Fe's Mössbauer splittings were mostly 1.6 to 3 times too large."}, "notes": ["The gradients are for atoms at rest. Vzz is the tensor's principal value of largest size. A coupling is the size of eQVzz/h, for the isotope's tabulated quadrupole moment Q (Stone, IAEA, INDC(NDS)-0833, 2021). A site's number counts its element's sites in the structure's order.", "The gradients are those of the magnetic state, whose order, uneven filling of the orbitals or slight distortion can give a site a gradient or an asymmetry that the structure's symmetry forbids. Where it makes a site's atoms differ, the largest is given. An NQR line leaves out the hyperfine field of that order, which would split it.", "Our tests had no ²H, and no ¹⁴N in a molecule. Where water or a CH₃, NH₃ or NH₄ group turns, a measured coupling is an average, and can be far smaller.", "The remaining notes are on the crystal's structure and ground state.", "r²SCAN binds monovalent Cu in oxides too weakly against divalent Cu and the metal, by about 0.1 eV for each Cu atom in our test against measurement. So it makes Cu₂O unstable against CuO and Cu, though the real one is stable.", "Without a U, the gap in r²SCAN+rVV10 of a compound with moments on an open d shell can be several times too narrow.", "r²SCAN+rVV10 can choose the wrong magnetic order, or give one to a crystal that really has none."], "caution": "Some of these results are doubtful; see the notes after them.", "values": {"sites": {"N": {"Vzz_1e21_V_per_m2": 1.75, "asymmetry": 0.17, "isotope": "14N", "quadrupole_coupling_size_MHz": 0.865, "highest_NQR_line_MHz": 0.685}, "H1": {"Vzz_1e21_V_per_m2": 2.35, "asymmetry": 0.14, "isotope": "2H", "quadrupole_coupling_size_MHz": 0.162, "highest_NQR_line_MHz": 0.127}, "H2": {"Vzz_1e21_V_per_m2": 2.63, "asymmetry": 0.06, "isotope": "2H", "quadrupole_coupling_size_MHz": 0.182, "highest_NQR_line_MHz": 0.139}, "H3": {"Vzz_1e21_V_per_m2": 2.79, "asymmetry": 0.06, "isotope": "2H", "quadrupole_coupling_size_MHz": 0.193, "highest_NQR_line_MHz": 0.148}, "H4": {"Vzz_1e21_V_per_m2": 2.49, "asymmetry": 0.16, "isotope": "2H", "quadrupole_coupling_size_MHz": 0.172, "highest_NQR_line_MHz": 0.136}, "H5": {"Vzz_1e21_V_per_m2": 3.24, "asymmetry": 0.19, "isotope": "2H", "quadrupole_coupling_size_MHz": 0.224, "highest_NQR_line_MHz": 0.179}, "H6": {"Vzz_1e21_V_per_m2": 2.73, "asymmetry": 0.05, "isotope": "2H", "quadrupole_coupling_size_MHz": 0.189, "highest_NQR_line_MHz": 0.144}, "H7": {"Vzz_1e21_V_per_m2": 2.83, "asymmetry": 0.04, "isotope": "2H", "quadrupole_coupling_size_MHz": 0.195, "highest_NQR_line_MHz": 0.148}, "H8": {"Vzz_1e21_V_per_m2": 2.64, "asymmetry": 0.03, "isotope": "2H", "quadrupole_coupling_size_MHz": 0.183, "highest_NQR_line_MHz": 0.138}, "H9": {"Vzz_1e21_V_per_m2": 2.71, "asymmetry": 0.08, "isotope": "2H", "quadrupole_coupling_size_MHz": 0.187, "highest_NQR_line_MHz": 0.144}, "Cu1": {"Vzz_1e21_V_per_m2": -8.82, "asymmetry": 0.12, "Vzz_axis": "at 86° to its shortest bond (to O)", "isotope": "63Cu", "quadrupole_coupling_size_MHz": 46.9, "highest_NQR_line_MHz": 23.5}, "Cu2": {"Vzz_1e21_V_per_m2": -16.1, "asymmetry": 0.28, "Vzz_axis": "at 83° to its shortest bond (to O)", "isotope": "63Cu", "quadrupole_coupling_size_MHz": 85.6, "highest_NQR_line_MHz": 43.4}, "C1": {"Vzz_1e21_V_per_m2": 2.99, "asymmetry": 0.34}, "C2": {"Vzz_1e21_V_per_m2": -3.87, "asymmetry": 0.75}, "C3": {"Vzz_1e21_V_per_m2": 3.3, "asymmetry": 0.17}, "C4": {"Vzz_1e21_V_per_m2": -1.17, "asymmetry": 0.84}, "C5": {"Vzz_1e21_V_per_m2": 4.21, "asymmetry": 0.07}, "C6": {"Vzz_1e21_V_per_m2": -3.27, "asymmetry": 0.78}, "C7": {"Vzz_1e21_V_per_m2": 3.64, "asymmetry": 0.32}, "C8": {"Vzz_1e21_V_per_m2": 2.88, "asymmetry": 0.14}, "P1": {"Vzz_1e21_V_per_m2": 2.89, "asymmetry": 0.44}, "P2": {"Vzz_1e21_V_per_m2": 1.01, "asymmetry": 0.36}, "O1": {"Vzz_1e21_V_per_m2": 9.44, "asymmetry": 0.24, "isotope": "17O", "quadrupole_coupling_size_MHz": 5.84, "highest_NQR_line_MHz": 1.73}, "O2": {"Vzz_1e21_V_per_m2": 9.51, "asymmetry": 0.52, "isotope": "17O", "quadrupole_coupling_size_MHz": 5.88, "highest_NQR_line_MHz": 1.68}, "O3": {"Vzz_1e21_V_per_m2": 7.73, "asymmetry": 0.22, "isotope": "17O", "quadrupole_coupling_size_MHz": 4.78, "highest_NQR_line_MHz": 1.42}, "O4": {"Vzz_1e21_V_per_m2": 8.61, "asymmetry": 0.5, "isotope": "17O", "quadrupole_coupling_size_MHz": 5.33, "highest_NQR_line_MHz": 1.53}, "O5": {"Vzz_1e21_V_per_m2": 10.8, "asymmetry": 0.67, "isotope": "17O", "quadrupole_coupling_size_MHz": 6.69, "highest_NQR_line_MHz": 1.87}, "O6": {"Vzz_1e21_V_per_m2": 8.77, "asymmetry": 0.6, "isotope": "17O", "quadrupole_coupling_size_MHz": 5.43, "highest_NQR_line_MHz": 1.53}, "O7": {"Vzz_1e21_V_per_m2": 16.6, "asymmetry": 0.95, "isotope": "17O", "quadrupole_coupling_size_MHz": 10.3, "highest_NQR_line_MHz": 2.74}, "O8": {"Vzz_1e21_V_per_m2": -9.33, "asymmetry": 0.86, "isotope": "17O", "quadrupole_coupling_size_MHz": 5.78, "highest_NQR_line_MHz": 1.56}, "O9": {"Vzz_1e21_V_per_m2": -8.78, "asymmetry": 1.0, "isotope": "17O", "quadrupole_coupling_size_MHz": 5.44, "highest_NQR_line_MHz": 1.44}}}, "structure": {"cell": {"a": 8.381, "b": 8.936, "c": 9.492, "alpha": 110.01, "beta": 101.42, "gamma": 108.92}, "sites": [["N", "2i", 0.3122, 0.542, 0.9875], ["H", "2i", 0.1334, 0.5157, 0.6103], ["H", "2i", 0.123, 0.3937, 0.0537], ["H", "2i", 0.1776, 0.6586, 0.2982], ["H", "2i", 0.2818, 0.4314, 0.8842], ["H", "2i", 0.1589, 0.9006, 0.4754], ["H", "2i", 0.3571, 0.9895, 0.9353], ["H", "2i", 0.4058, 0.9527, 0.3519], ["H", "2i", 0.4294, 0.878, 0.7859], ["H", "2i", 0.4963, 0.3074, 0.0739], ["Cu", "1a", 0, 0, 0], ["Cu", "2i", 0.2717, 0.25, 0.5262], ["C", "2i", 0.1998, 0.9131, 0.693], ["C", "2i", 0.2189, 0.5252, 0.085], ["C", "2i", 0.2517, 0.6723, 0.2187], ["C", "2i", 0.3817, 0.9804, 0.8247], ["C", "2i", 0.3804, 0.8349, 0.2492], ["C", "2i", 0.4383, 0.6962, 0.014], ["C", "2i", 0.4792, 0.4383, 0.4128], ["C", "2i", 0.4775, 0.8481, 0.1467], ["P", "2i", 0.0443, 0.7202, 0.7046], ["P", "2i", 0.1035, 0.0756, 0.7327], ["O", "2i", 0.0106, 0.7887, 0.8602], ["O", "2i", 0.0925, 0.0127, 0.38], ["O", "2i", 0.118, 0.3831, 0.4478], ["O", "2i", 0.1227, 0.1396, 0.9086], ["O", "2i", 0.1467, 0.6039, 0.7183], ["O", "2i", 0.2157, 0.234, 0.7103], ["O", "2i", 0.2249, 0.8627, 0.5433], ["O", "2i", 0.387, 0.2771, 0.3661], ["O", "2i", 0.4584, 0.4906, 0.67]], "relaxed_in": "r²SCAN+rVV10", "starting_structure": "a measured one from the Crystallography Open Database"}, "ground_state": {"method": "r²SCAN+rVV10", "program": "dft", "energy_above_hull_meV_per_atom": 209, "magnetic_order": "antiferromagnetic"}, "notes_on_the_results": {"notes": ["By Löwdin's projections, Cu1's d orbitals hold 9.24 electrons, and dxy + dx²−y² − (dxz + dyz)/2 − dz² is −0.63, with z along the axis of Vzz; Cu2's d orbitals hold 9.26 electrons, and dxy + dx²−y² − (dxz + dyz)/2 − dz² is −0.64, with z along the axis of Vzz. These counts move charge from anions to cations, so they compare only between sites with like neighbours, and to about 0.03 electron. A positive imbalance makes Vzz more positive, but uneven p orbitals, which aren't counted, often outweigh it.", "Where the asymmetry is near 1, Vzz's sign and axis say little."]}, "run_times": {"this_property": ["r²SCAN+rVV10 single point with electric field gradients (122 atoms, 40 k-points, spin-polarised): 6.2 min on 16 vCPUs (AMD EPYC).", "r²SCAN+rVV10 single point (122 atoms, 40 k-points, spin-polarised): 8.5 min on 16 vCPUs (AMD EPYC).", "Together these used 3.9 vCPU-hours."]}}